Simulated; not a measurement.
{"formula": "Ba8Al10O5(BO3)12", "space_group": "P-1", "property": "infrared spectrum", "method": {"name": "r²SCAN, from the harmonic vibrations at Γ and the Born charges", "program": "dft", "known_error": "In our tests of r²SCAN on 200 measured infrared and Raman lines of 41 crystals, half of the frequencies were within 1.6% and nine in ten within 7%, soft ones worst, but no intensity was compared with a measurement."}, "notes": ["By symmetry, the optical modes are 105Ag, seen in Raman spectra alone; and 105Au, seen in infrared spectra alone.", "Only a few kinds of bond are examined in naming a mode's motion, so it may also stretch others.", "The lines are at their harmonic, transverse frequencies. Stability away from Γ wasn't calculated. Intensities are areas, averaged over directions and for a mole of the formula as it's written. A relative one has the largest as 100, and is null where symmetry forbids the line. Only the main shares of the kinetic energy are given.", "The remaining notes are on the crystal's structure and ground state.", "The gap in r²SCAN is typically 20 to 30% too narrow, by our tests."], "values": {"infrared_active_lines": 105, "strongest_line_cm-1": 1237, "its_intensity_km_per_mol": 8309, "total_intensity_km_per_mol": 53400, "highest_polar_longitudinal_frequency_cm-1": 1421, "lines": [{"frequency_cm-1": 59, "symmetry": "Au", "relative_intensity": 0, "raman_active": false, "kinetic_energy": "Ba 74%, O 19%"}, {"frequency_cm-1": 59, "symmetry": "Ag", "relative_intensity": null, "raman_active": true, "kinetic_energy": "Ba 83%"}, {"frequency_cm-1": 65, "symmetry": "Au", "relative_intensity": 0, "raman_active": false, "kinetic_energy": "Ba 70%, O 27%"}, {"frequency_cm-1": 66, "symmetry": "Ag", "relative_intensity": null, "raman_active": true, "kinetic_energy": "Ba 59%, O 28%"}, {"frequency_cm-1": 68, "symmetry": "Ag", "relative_intensity": null, "raman_active": true, "kinetic_energy": "Ba 72%, O 22%"}, {"frequency_cm-1": 72, "symmetry": "Au", "relative_intensity": 0, "raman_active": false, "kinetic_energy": "O 49%, Ba 42%"}, {"frequency_cm-1": 76, "symmetry": "Ag", "relative_intensity": null, "raman_active": true, "kinetic_energy": "Ba 76%, O 19%"}, {"frequency_cm-1": 78, "symmetry": "Ag", "relative_intensity": null, "raman_active": true, "kinetic_energy": "Ba 87%"}, {"frequency_cm-1": 80, "symmetry": "Au", "relative_intensity": 1, "raman_active": false, "kinetic_energy": "Ba 55%, O 33%"}, {"frequency_cm-1": 83, "symmetry": "Au", "relative_intensity": 0, "raman_active": false, "kinetic_energy": "Ba 83%"}, {"frequency_cm-1": 83, "symmetry": "Ag", "relative_intensity": null, "raman_active": true, "kinetic_energy": "Ba 86%"}, {"frequency_cm-1": 85, "symmetry": "Au", "relative_intensity": 1, "raman_active": false, "kinetic_energy": "O 42%, Ba 41%"}, {"frequency_cm-1": 85, "symmetry": "Ag", "relative_intensity": null, "raman_active": true, "kinetic_energy": "Ba 67%, O 24%"}, {"frequency_cm-1": 88, "symmetry": "Au", "relative_intensity": 0, "raman_active": false, "kinetic_energy": "Ba 86%"}, {"frequency_cm-1": 88, "symmetry": "Ag", "relative_intensity": null, "raman_active": true, "kinetic_energy": "Ba 69%, O 22%"}, {"frequency_cm-1": 90, "symmetry": "Au", "relative_intensity": 0, "raman_active": false, "kinetic_energy": "Ba 80%"}, {"frequency_cm-1": 94, "symmetry": "Ag", "relative_intensity": null, "raman_active": true, "kinetic_energy": "Ba 83%"}, {"frequency_cm-1": 96, "symmetry": "Ag", "relative_intensity": null, "raman_active": true, "kinetic_energy": "O 43%, Ba 43%"}, {"frequency_cm-1": 97, "symmetry": "Au", "relative_intensity": 0, "raman_active": false, "kinetic_energy": "Ba 79%"}, {"frequency_cm-1": 105, "symmetry": "Ag", "relative_intensity": null, "raman_active": true, "kinetic_energy": "Ba 63%, O 27%"}, {"frequency_cm-1": 107, "symmetry": "Ag", "relative_intensity": null, "raman_active": true, "kinetic_energy": "O 45%, Ba 44%"}, {"frequency_cm-1": 108, "symmetry": "Au", "relative_intensity": 0, "raman_active": false, "kinetic_energy": "Ba 45%, O 41%"}, {"frequency_cm-1": 112, "symmetry": "Au", "relative_intensity": 1, "raman_active": false, "kinetic_energy": "Ba 51%, O 37%"}, {"frequency_cm-1": 113, "symmetry": "Au", "relative_intensity": 0, "raman_active": false, "kinetic_energy": "O 60%, Ba 26%"}, {"frequency_cm-1": 114, "symmetry": "Ag", "relative_intensity": null, "raman_active": true, "kinetic_energy": "Ba 44%, O 39%"}, {"frequency_cm-1": 116, "symmetry": "Ag", "relative_intensity": null, "raman_active": true, "kinetic_energy": "O 52%, Ba 26%, Al 15%"}, {"frequency_cm-1": 118, "symmetry": "Au", "relative_intensity": 0, "raman_active": false, "kinetic_energy": "O 50%, Ba 35%"}, {"frequency_cm-1": 119, "symmetry": "Ag", "relative_intensity": null, "raman_active": true, "kinetic_energy": "Ba 57%, O 33%"}, {"frequency_cm-1": 123, "symmetry": "Ag", "relative_intensity": null, "raman_active": true, "kinetic_energy": "O 48%, Ba 35%"}, {"frequency_cm-1": 124, "symmetry": "Au", "relative_intensity": 2, "raman_active": false, "kinetic_energy": "O 57%, Ba 23%, Al 15%"}, {"frequency_cm-1": 127, "symmetry": "Au", "relative_intensity": 5, "raman_active": false, "kinetic_energy": "Ba 58%, O 33%"}, {"frequency_cm-1": 127, "symmetry": "Ag", "relative_intensity": null, "raman_active": true, "kinetic_energy": "Ba 65%, O 26%"}, {"frequency_cm-1": 130, "symmetry": "Au", "relative_intensity": 3, "raman_active": false, "kinetic_energy": "O 54%, Ba 30%"}, {"frequency_cm-1": 134, "symmetry": "Ag", "relative_intensity": null, "raman_active": true, "kinetic_energy": "O 57%, Ba 25%"}, {"frequency_cm-1": 136, "symmetry": "Au", "relative_intensity": 3, "raman_active": false, "kinetic_energy": "O 55%, Ba 28%"}, {"frequency_cm-1": 139, "symmetry": "Au", "relative_intensity": 3, "raman_active": false, "kinetic_energy": "O 62%, Ba 20%"}, {"frequency_cm-1": 143, "symmetry": "Au", "relative_intensity": 0, "raman_active": false, "kinetic_energy": "O 67%"}, {"frequency_cm-1": 144, "symmetry": "Ag", "relative_intensity": null, "raman_active": true, "kinetic_energy": "O 66%"}, {"frequency_cm-1": 145, "symmetry": "Ag", "relative_intensity": null, "raman_active": true, "kinetic_energy": "O 60%, Ba 20%"}, {"frequency_cm-1": 151, "symmetry": "Au", "relative_intensity": 0, "raman_active": false, "kinetic_energy": "O 68%, Ba 18%"}, {"frequency_cm-1": 152, "symmetry": "Ag", "relative_intensity": null, "raman_active": true, "kinetic_energy": "O 73%"}, {"frequency_cm-1": 155, "symmetry": "Au", "relative_intensity": 2, "raman_active": false, "kinetic_energy": "O 67%, Ba 15%"}, {"frequency_cm-1": 158, "symmetry": "Ag", "relative_intensity": null, "raman_active": true, "kinetic_energy": "O 82%"}, {"frequency_cm-1": 162, "symmetry": "Au", "relative_intensity": 3, "raman_active": false, "kinetic_energy": "O 68%"}, {"frequency_cm-1": 163, "symmetry": "Ag", "relative_intensity": null, "raman_active": true, "kinetic_energy": "O 69%, Al 15%"}, {"frequency_cm-1": 166, "symmetry": "Au", "relative_intensity": 1, "raman_active": false, "kinetic_energy": "O 77%"}, {"frequency_cm-1": 176, "symmetry": "Ag", "relative_intensity": null, "raman_active": true, "kinetic_energy": "O 82%"}, {"frequency_cm-1": 179, "symmetry": "Au", "relative_intensity": 0, "raman_active": false, "kinetic_energy": "O 78%"}, {"frequency_cm-1": 181, "symmetry": "Ag", "relative_intensity": null, "raman_active": true, "kinetic_energy": "O 81%"}, {"frequency_cm-1": 188, "symmetry": "Ag", "relative_intensity": null, "raman_active": true, "kinetic_energy": "O 80%"}, {"frequency_cm-1": 188, "symmetry": "Au", "relative_intensity": 0, "raman_active": false, "kinetic_energy": "O 84%"}, {"frequency_cm-1": 189, "symmetry": "Ag", "relative_intensity": null, "raman_active": true, "kinetic_energy": "O 82%"}, {"frequency_cm-1": 191, "symmetry": "Au", "relative_intensity": 0, "raman_active": false, "kinetic_energy": "O 83%"}, {"frequency_cm-1": 198, "symmetry": "Au", "relative_intensity": 0, "raman_active": false, "kinetic_energy": "O 84%"}, {"frequency_cm-1": 200, "symmetry": "Ag", "relative_intensity": null, "raman_active": true, "kinetic_energy": "O 78%"}, {"frequency_cm-1": 206, "symmetry": "Ag", "relative_intensity": null, "raman_active": true, "kinetic_energy": "O 84%", "motion": "turns BO₃ groups"}, {"frequency_cm-1": 208, "symmetry": "Au", "relative_intensity": 4, "raman_active": false, "kinetic_energy": "O 86%", "motion": "turns BO₃ groups"}, {"frequency_cm-1": 210, "symmetry": "Ag", "relative_intensity": null, "raman_active": true, "kinetic_energy": "O 82%"}, {"frequency_cm-1": 213, "symmetry": "Au", "relative_intensity": 0, "raman_active": false, "kinetic_energy": "O 84%"}, {"frequency_cm-1": 215, "symmetry": "Au", "relative_intensity": 5, "raman_active": false, "kinetic_energy": "O 77%"}, {"frequency_cm-1": 219, "symmetry": "Ag", "relative_intensity": null, "raman_active": true, "kinetic_energy": "O 78%", "motion": "shifts BO₃ groups"}, {"frequency_cm-1": 224, "symmetry": "Au", "relative_intensity": 0, "raman_active": false, "kinetic_energy": "O 78%", "motion": "shifts BO₃ groups"}, {"frequency_cm-1": 225, "symmetry": "Ag", "relative_intensity": null, "raman_active": true, "kinetic_energy": "O 80%"}, {"frequency_cm-1": 227, "symmetry": "Au", "relative_intensity": 0, "raman_active": false, "kinetic_energy": "O 85%", "motion": "turns BO₃ groups"}, {"frequency_cm-1": 227, "symmetry": "Ag", "relative_intensity": null, "raman_active": true, "kinetic_energy": "O 83%"}, {"frequency_cm-1": 232, "symmetry": "Ag", "relative_intensity": null, "raman_active": true, "kinetic_energy": "O 86%"}, {"frequency_cm-1": 237, "symmetry": "Ag", "relative_intensity": null, "raman_active": true, "kinetic_energy": "O 81%"}, {"frequency_cm-1": 237, "symmetry": "Au", "relative_intensity": 0, "raman_active": false, "kinetic_energy": "O 80%"}, {"frequency_cm-1": 246, "symmetry": "Au", "relative_intensity": 2, "raman_active": false, "kinetic_energy": "O 82%"}, {"frequency_cm-1": 248, "symmetry": "Ag", "relative_intensity": null, "raman_active": true, "kinetic_energy": "O 80%"}, {"frequency_cm-1": 250, "symmetry": "Au", "relative_intensity": 0, "raman_active": false, "kinetic_energy": "O 65%, Al 26%"}, {"frequency_cm-1": 255, "symmetry": "Ag", "relative_intensity": null, "raman_active": true, "kinetic_energy": "O 78%"}, {"frequency_cm-1": 261, "symmetry": "Au", "relative_intensity": 0, "raman_active": false, "kinetic_energy": "O 78%"}, {"frequency_cm-1": 268, "symmetry": "Ag", "relative_intensity": null, "raman_active": true, "kinetic_energy": "O 74%, Al 16%"}, {"frequency_cm-1": 269, "symmetry": "Au", "relative_intensity": 0, "raman_active": false, "kinetic_energy": "O 75%, Al 17%"}, {"frequency_cm-1": 271, "symmetry": "Ag", "relative_intensity": null, "raman_active": true, "kinetic_energy": "O 72%, Al 19%"}, {"frequency_cm-1": 271, "symmetry": "Au", "relative_intensity": 1, "raman_active": false, "kinetic_energy": "O 76%"}, {"frequency_cm-1": 284, "symmetry": "Ag", "relative_intensity": null, "raman_active": true, "kinetic_energy": "O 69%, Al 23%"}, {"frequency_cm-1": 286, "symmetry": "Ag", "relative_intensity": null, "raman_active": true, "kinetic_energy": "O 71%, Al 19%"}, {"frequency_cm-1": 288, "symmetry": "Au", "relative_intensity": 3, "raman_active": false, "kinetic_energy": "O 81%"}, {"frequency_cm-1": 292, "symmetry": "Au", "relative_intensity": 0, "raman_active": false, "kinetic_energy": "O 78%, Al 16%"}, {"frequency_cm-1": 303, "symmetry": "Au", "relative_intensity": 2, "raman_active": false, "kinetic_energy": "O 81%"}, {"frequency_cm-1": 308, "symmetry": "Ag", "relative_intensity": null, "raman_active": true, "kinetic_energy": "O 73%, Al 19%"}, {"frequency_cm-1": 310, "symmetry": "Ag", "relative_intensity": null, "raman_active": true, "kinetic_energy": "O 79%"}, {"frequency_cm-1": 320, "symmetry": "Au", "relative_intensity": 2, "raman_active": false, "kinetic_energy": "O 78%"}, {"frequency_cm-1": 320, "symmetry": "Ag", "relative_intensity": null, "raman_active": true, "kinetic_energy": "O 82%"}, {"frequency_cm-1": 321, "symmetry": "Au", "relative_intensity": 0, "raman_active": false, "kinetic_energy": "O 74%, Al 18%"}, {"frequency_cm-1": 328, "symmetry": "Au", "relative_intensity": 2, "raman_active": false, "kinetic_energy": "O 69%, Al 22%"}, {"frequency_cm-1": 331, "symmetry": "Ag", "relative_intensity": null, "raman_active": true, "kinetic_energy": "O 76%, Al 17%"}, {"frequency_cm-1": 336, "symmetry": "Ag", "relative_intensity": null, "raman_active": true, "kinetic_energy": "O 77%"}, {"frequency_cm-1": 343, "symmetry": "Au", "relative_intensity": 2, "raman_active": false, "kinetic_energy": "O 77%, Al 19%"}, {"frequency_cm-1": 346, "symmetry": "Ag", "relative_intensity": null, "raman_active": true, "kinetic_energy": "O 66%, Al 30%"}, {"frequency_cm-1": 353, "symmetry": "Ag", "relative_intensity": null, "raman_active": true, "kinetic_energy": "O 83%"}, {"frequency_cm-1": 356, "symmetry": "Au", "relative_intensity": 2, "raman_active": false, "kinetic_energy": "O 82%"}, {"frequency_cm-1": 365, "symmetry": "Au", "relative_intensity": 3, "raman_active": false, "kinetic_energy": "O 83%"}, {"frequency_cm-1": 365, "symmetry": "Ag", "relative_intensity": null, "raman_active": true, "kinetic_energy": "O 68%, Al 22%"}, {"frequency_cm-1": 367, "symmetry": "Au", "relative_intensity": 11, "raman_active": false, "kinetic_energy": "O 63%, Al 33%"}, {"frequency_cm-1": 372, "symmetry": "Au", "relative_intensity": 0, "raman_active": false, "kinetic_energy": "O 80%"}, {"frequency_cm-1": 373, "symmetry": "Ag", "relative_intensity": null, "raman_active": true, "kinetic_energy": "O 59%, Al 36%"}, {"frequency_cm-1": 383, "symmetry": "Au", "relative_intensity": 6, "raman_active": false, "kinetic_energy": "O 76%, Al 17%"}, {"frequency_cm-1": 395, "symmetry": "Ag", "relative_intensity": null, "raman_active": true, "kinetic_energy": "O 71%, Al 17%"}, {"frequency_cm-1": 406, "symmetry": "Au", "relative_intensity": 1, "raman_active": false, "kinetic_energy": "O 74%, Al 16%"}, {"frequency_cm-1": 406, "symmetry": "Ag", "relative_intensity": null, "raman_active": true, "kinetic_energy": "O 74%, Al 17%"}, {"frequency_cm-1": 408, "symmetry": "Au", "relative_intensity": 4, "raman_active": false, "kinetic_energy": "O 73%, Al 21%"}, {"frequency_cm-1": 411, "symmetry": "Ag", "relative_intensity": null, "raman_active": true, "kinetic_energy": "O 74%, Al 19%"}, {"frequency_cm-1": 415, "symmetry": "Ag", "relative_intensity": null, "raman_active": true, "kinetic_energy": "O 75%"}, {"frequency_cm-1": 416, "symmetry": "Au", "relative_intensity": 0, "raman_active": false, "kinetic_energy": "O 73%, Al 19%"}, {"frequency_cm-1": 449, "symmetry": "Au", "relative_intensity": 5, "raman_active": false, "kinetic_energy": "O 65%, Al 29%"}, {"frequency_cm-1": 455, "symmetry": "Au", "relative_intensity": 3, "raman_active": false, "kinetic_energy": "O 54%, Al 39%"}, {"frequency_cm-1": 458, "symmetry": "Ag", "relative_intensity": null, "raman_active": true, "kinetic_energy": "O 49%, Al 45%"}, {"frequency_cm-1": 469, "symmetry": "Au", "relative_intensity": 0, "raman_active": false, "kinetic_energy": "O 65%, Al 29%"}, {"frequency_cm-1": 473, "symmetry": "Ag", "relative_intensity": null, "raman_active": true, "kinetic_energy": "O 63%, Al 29%"}, {"frequency_cm-1": 479, "symmetry": "Ag", "relative_intensity": null, "raman_active": true, "kinetic_energy": "O 62%, Al 35%"}, {"frequency_cm-1": 486, "symmetry": "Au", "relative_intensity": 4, "raman_active": false, "kinetic_energy": "O 58%, Al 37%"}, {"frequency_cm-1": 489, "symmetry": "Ag", "relative_intensity": null, "raman_active": true, "kinetic_energy": "O 55%, Al 40%"}, {"frequency_cm-1": 491, "symmetry": "Au", "relative_intensity": 2, "raman_active": false, "kinetic_energy": "O 65%, Al 31%"}, {"frequency_cm-1": 495, "symmetry": "Ag", "relative_intensity": null, "raman_active": true, "kinetic_energy": "O 59%, Al 36%"}, {"frequency_cm-1": 498, "symmetry": "Au", "relative_intensity": 7, "raman_active": false, "kinetic_energy": "O 53%, Al 40%"}, {"frequency_cm-1": 505, "symmetry": "Au", "relative_intensity": 12, "raman_active": false, "kinetic_energy": "O 53%, Al 42%"}, {"frequency_cm-1": 507, "symmetry": "Ag", "relative_intensity": null, "raman_active": true, "kinetic_energy": "O 58%, Al 33%"}, {"frequency_cm-1": 513, "symmetry": "Ag", "relative_intensity": null, "raman_active": true, "kinetic_energy": "O 57%, Al 39%"}, {"frequency_cm-1": 520, "symmetry": "Au", "relative_intensity": 16, "raman_active": false, "kinetic_energy": "O 58%, Al 37%"}, {"frequency_cm-1": 541, "symmetry": "Au", "relative_intensity": 4, "raman_active": false, "kinetic_energy": "O 60%, Al 34%"}, {"frequency_cm-1": 544, "symmetry": "Ag", "relative_intensity": null, "raman_active": true, "kinetic_energy": "O 64%, Al 31%"}, {"frequency_cm-1": 553, "symmetry": "Ag", "relative_intensity": null, "raman_active": true, "kinetic_energy": "O 55%, Al 37%"}, {"frequency_cm-1": 561, "symmetry": "Au", "relative_intensity": 12, "raman_active": false, "kinetic_energy": "O 72%, Al 23%"}, {"frequency_cm-1": 565, "symmetry": "Ag", "relative_intensity": null, "raman_active": true, "kinetic_energy": "O 77%, Al 19%", "motion": "bends BO₃ groups"}, {"frequency_cm-1": 570, "symmetry": "Au", "relative_intensity": 5, "raman_active": false, "kinetic_energy": "O 68%, Al 27%"}, {"frequency_cm-1": 572, "symmetry": "Ag", "relative_intensity": null, "raman_active": true, "kinetic_energy": "O 59%, Al 37%"}, {"frequency_cm-1": 585, "symmetry": "Au", "relative_intensity": 2, "raman_active": false, "kinetic_energy": "O 58%, Al 38%"}, {"frequency_cm-1": 611, "symmetry": "Ag", "relative_intensity": null, "raman_active": true, "kinetic_energy": "Al 48%, O 46%"}, {"frequency_cm-1": 629, "symmetry": "Au", "relative_intensity": 3, "raman_active": false, "kinetic_energy": "O 49%, Al 42%"}, {"frequency_cm-1": 635, "symmetry": "Ag", "relative_intensity": null, "raman_active": true, "kinetic_energy": "O 72%, Al 19%", "motion": "bends BO₃ groups"}, {"frequency_cm-1": 637, "symmetry": "Au", "relative_intensity": 2, "raman_active": false, "kinetic_energy": "O 64%, Al 24%", "motion": "stretches Al–O"}, {"frequency_cm-1": 638, "symmetry": "Ag", "relative_intensity": null, "raman_active": true, "kinetic_energy": "Al 54%, O 38%"}, {"frequency_cm-1": 653, "symmetry": "Au", "relative_intensity": 0, "raman_active": false, "kinetic_energy": "O 65%, Al 21%"}, {"frequency_cm-1": 656, "symmetry": "Ag", "relative_intensity": null, "raman_active": true, "kinetic_energy": "O 52%, Al 34%", "motion": "stretches Al–O"}, {"frequency_cm-1": 664, "symmetry": "Ag", "relative_intensity": null, "raman_active": true, "kinetic_energy": "O 64%, Al 25%", "motion": "stretches Al–O"}, {"frequency_cm-1": 669, "symmetry": "Au", "relative_intensity": 4, "raman_active": false, "kinetic_energy": "O 64%, Al 21%", "motion": "bends BO₃ groups"}, {"frequency_cm-1": 669, "symmetry": "Ag", "relative_intensity": null, "raman_active": true, "kinetic_energy": "O 57%, Al 24%, B 19%", "motion": "bends BO₃ groups"}, {"frequency_cm-1": 673, "symmetry": "Au", "relative_intensity": 2, "raman_active": false, "kinetic_energy": "O 54%, Al 27%, B 19%"}, {"frequency_cm-1": 682, "symmetry": "Ag", "relative_intensity": null, "raman_active": true, "kinetic_energy": "O 65%, Al 21%", "motion": "bends BO₃ groups"}, {"frequency_cm-1": 683, "symmetry": "Au", "relative_intensity": 5, "raman_active": false, "kinetic_energy": "O 60%, Al 30%", "motion": "stretches Al–O"}, {"frequency_cm-1": 694, "symmetry": "Ag", "relative_intensity": null, "raman_active": true, "kinetic_energy": "O 63%, B 23%", "motion": "bends BO₃ groups"}, {"frequency_cm-1": 701, "symmetry": "Au", "relative_intensity": 4, "raman_active": false, "kinetic_energy": "O 67%, B 17%, Al 16%", "motion": "bends BO₃ groups"}, {"frequency_cm-1": 706, "symmetry": "Au", "relative_intensity": 9, "raman_active": false, "kinetic_energy": "B 50%, O 40%", "motion": "bends BO₃ groups"}, {"frequency_cm-1": 709, "symmetry": "Ag", "relative_intensity": null, "raman_active": true, "kinetic_energy": "O 49%, B 35%, Al 16%", "motion": "bends BO₃ groups"}, {"frequency_cm-1": 721, "symmetry": "Au", "relative_intensity": 4, "raman_active": false, "kinetic_energy": "O 57%, B 24%, Al 20%", "motion": "bends BO₃ groups"}, {"frequency_cm-1": 727, "symmetry": "Au", "relative_intensity": 6, "raman_active": false, "kinetic_energy": "B 47%, O 38%, Al 15%", "motion": "bends BO₃ groups"}, {"frequency_cm-1": 728, "symmetry": "Ag", "relative_intensity": null, "raman_active": true, "kinetic_energy": "B 54%, O 38%", "motion": "bends BO₃ groups"}, {"frequency_cm-1": 729, "symmetry": "Ag", "relative_intensity": null, "raman_active": true, "kinetic_energy": "B 48%, O 41%", "motion": "bends BO₃ groups"}, {"frequency_cm-1": 731, "symmetry": "Ag", "relative_intensity": null, "raman_active": true, "kinetic_energy": "B 49%, O 38%", "motion": "bends BO₃ groups"}, {"frequency_cm-1": 731, "symmetry": "Au", "relative_intensity": 2, "raman_active": false, "kinetic_energy": "B 66%, O 29%", "motion": "bends BO₃ groups"}, {"frequency_cm-1": 740, "symmetry": "Au", "relative_intensity": 4, "raman_active": false, "kinetic_energy": "B 65%, O 30%", "motion": "bends BO₃ groups"}, {"frequency_cm-1": 742, "symmetry": "Ag", "relative_intensity": null, "raman_active": true, "kinetic_energy": "B 58%, O 34%", "motion": "bends BO₃ groups"}, {"frequency_cm-1": 746, "symmetry": "Au", "relative_intensity": 6, "raman_active": false, "kinetic_energy": "O 47%, B 36%, Al 17%", "motion": "bends BO₃ groups"}, {"frequency_cm-1": 749, "symmetry": "Ag", "relative_intensity": null, "raman_active": true, "kinetic_energy": "B 43%, O 43%", "motion": "bends BO₃ groups"}, {"frequency_cm-1": 754, "symmetry": "Au", "relative_intensity": 11, "raman_active": false, "kinetic_energy": "B 63%, O 33%", "motion": "bends BO₃ groups"}, {"frequency_cm-1": 755, "symmetry": "Ag", "relative_intensity": null, "raman_active": true, "kinetic_energy": "B 49%, O 40%", "motion": "bends BO₃ groups"}, {"frequency_cm-1": 759, "symmetry": "Au", "relative_intensity": 0, "raman_active": false, "kinetic_energy": "O 67%, Al 19%", "motion": "bends BO₃ groups"}, {"frequency_cm-1": 764, "symmetry": "Ag", "relative_intensity": null, "raman_active": true, "kinetic_energy": "O 61%, Al 20%, B 18%", "motion": "bends BO₃ groups"}, {"frequency_cm-1": 767, "symmetry": "Au", "relative_intensity": 1, "raman_active": false, "kinetic_energy": "B 67%, O 31%", "motion": "bends BO₃ groups"}, {"frequency_cm-1": 772, "symmetry": "Ag", "relative_intensity": null, "raman_active": true, "kinetic_energy": "O 46%, B 44%", "motion": "bends BO₃ groups"}, {"frequency_cm-1": 773, "symmetry": "Au", "relative_intensity": 4, "raman_active": false, "kinetic_energy": "O 63%, Al 21%, B 16%", "motion": "bends BO₃ groups"}, {"frequency_cm-1": 776, "symmetry": "Ag", "relative_intensity": null, "raman_active": true, "kinetic_energy": "O 51%, B 30%, Al 18%", "motion": "bends BO₃ groups"}, {"frequency_cm-1": 791, "symmetry": "Au", "relative_intensity": 10, "raman_active": false, "kinetic_energy": "O 62%, Al 25%", "motion": "bends BO₃ groups"}, {"frequency_cm-1": 795, "symmetry": "Ag", "relative_intensity": null, "raman_active": true, "kinetic_energy": "O 64%, Al 26%", "motion": "bends BO₃ groups"}, {"frequency_cm-1": 796, "symmetry": "Au", "relative_intensity": 7, "raman_active": false, "kinetic_energy": "O 66%, Al 25%", "motion": "bends BO₃ groups"}, {"frequency_cm-1": 799, "symmetry": "Ag", "relative_intensity": null, "raman_active": true, "kinetic_energy": "O 59%, Al 24%, B 17%", "motion": "bends BO₃ groups"}, {"frequency_cm-1": 892, "symmetry": "Au", "relative_intensity": 14, "raman_active": false, "kinetic_energy": "O 75%, Al 25%", "motion": "stretches Al–O"}, {"frequency_cm-1": 903, "symmetry": "Ag", "relative_intensity": null, "raman_active": true, "kinetic_energy": "O 74%, Al 26%", "motion": "stretches Al–O"}, {"frequency_cm-1": 913, "symmetry": "Au", "relative_intensity": 11, "raman_active": false, "kinetic_energy": "O 77%, Al 22%", "motion": "stretches Al–O"}, {"frequency_cm-1": 934, "symmetry": "Au", "relative_intensity": 8, "raman_active": false, "kinetic_energy": "O 80%, Al 20%", "motion": "stretches Al–O"}, {"frequency_cm-1": 941, "symmetry": "Ag", "relative_intensity": null, "raman_active": true, "kinetic_energy": "O 79%, Al 20%", "motion": "stretches Al–O"}, {"frequency_cm-1": 963, "symmetry": "Ag", "relative_intensity": null, "raman_active": true, "kinetic_energy": "O 95%", "motion": "stretches B–O symmetrically"}, {"frequency_cm-1": 964, "symmetry": "Au", "relative_intensity": 0, "raman_active": false, "kinetic_energy": "O 95%", "motion": "stretches B–O symmetrically"}, {"frequency_cm-1": 978, "symmetry": "Au", "relative_intensity": 0, "raman_active": false, "kinetic_energy": "O 95%", "motion": "stretches B–O symmetrically"}, {"frequency_cm-1": 979, "symmetry": "Ag", "relative_intensity": null, "raman_active": true, "kinetic_energy": "O 95%", "motion": "stretches B–O symmetrically"}, {"frequency_cm-1": 1005, "symmetry": "Au", "relative_intensity": 2, "raman_active": false, "kinetic_energy": "O 94%", "motion": "stretches B–O symmetrically"}, {"frequency_cm-1": 1011, "symmetry": "Ag", "relative_intensity": null, "raman_active": true, "kinetic_energy": "O 94%", "motion": "stretches B–O symmetrically"}, {"frequency_cm-1": 1020, "symmetry": "Ag", "relative_intensity": null, "raman_active": true, "kinetic_energy": "O 92%", "motion": "stretches B–O symmetrically"}, {"frequency_cm-1": 1024, "symmetry": "Au", "relative_intensity": 0, "raman_active": false, "kinetic_energy": "O 92%", "motion": "stretches B–O symmetrically"}, {"frequency_cm-1": 1028, "symmetry": "Au", "relative_intensity": 2, "raman_active": false, "kinetic_energy": "O 95%", "motion": "stretches B–O symmetrically"}, {"frequency_cm-1": 1032, "symmetry": "Ag", "relative_intensity": null, "raman_active": true, "kinetic_energy": "O 93%", "motion": "stretches B–O symmetrically"}, {"frequency_cm-1": 1045, "symmetry": "Au", "relative_intensity": 0, "raman_active": false, "kinetic_energy": "O 92%", "motion": "stretches B–O symmetrically"}, {"frequency_cm-1": 1048, "symmetry": "Ag", "relative_intensity": null, "raman_active": true, "kinetic_energy": "O 92%", "motion": "stretches B–O symmetrically"}, {"frequency_cm-1": 1189, "symmetry": "Au", "relative_intensity": 55, "raman_active": false, "kinetic_energy": "B 72%, O 27%", "motion": "stretches B–O antisymmetrically"}, {"frequency_cm-1": 1190, "symmetry": "Ag", "relative_intensity": null, "raman_active": true, "kinetic_energy": "B 72%, O 27%", "motion": "stretches B–O antisymmetrically"}, {"frequency_cm-1": 1196, "symmetry": "Ag", "relative_intensity": null, "raman_active": true, "kinetic_energy": "B 73%, O 27%", "motion": "stretches B–O antisymmetrically"}, {"frequency_cm-1": 1199, "symmetry": "Au", "relative_intensity": 40, "raman_active": false, "kinetic_energy": "B 73%, O 27%", "motion": "stretches B–O antisymmetrically"}, {"frequency_cm-1": 1237, "symmetry": "Au", "relative_intensity": 100, "raman_active": false, "kinetic_energy": "B 71%, O 29%", "motion": "stretches B–O antisymmetrically"}, {"frequency_cm-1": 1245, "symmetry": "Au", "relative_intensity": 10, "raman_active": false, "kinetic_energy": "B 71%, O 29%", "motion": "stretches B–O antisymmetrically"}, {"frequency_cm-1": 1245, "symmetry": "Ag", "relative_intensity": null, "raman_active": true, "kinetic_energy": "B 71%, O 29%", "motion": "stretches B–O antisymmetrically"}, {"frequency_cm-1": 1255, "symmetry": "Ag", "relative_intensity": null, "raman_active": true, "kinetic_energy": "B 72%, O 28%", "motion": "stretches B–O antisymmetrically"}, {"frequency_cm-1": 1271, "symmetry": "Au", "relative_intensity": 10, "raman_active": false, "kinetic_energy": "B 71%, O 28%", "motion": "stretches B–O antisymmetrically"}, {"frequency_cm-1": 1278, "symmetry": "Ag", "relative_intensity": null, "raman_active": true, "kinetic_energy": "B 71%, O 29%", "motion": "stretches B–O antisymmetrically"}, {"frequency_cm-1": 1293, "symmetry": "Ag", "relative_intensity": null, "raman_active": true, "kinetic_energy": "B 73%, O 27%", "motion": "stretches B–O antisymmetrically"}, {"frequency_cm-1": 1316, "symmetry": "Au", "relative_intensity": 12, "raman_active": false, "kinetic_energy": "B 71%, O 29%", "motion": "stretches B–O antisymmetrically"}, {"frequency_cm-1": 1316, "symmetry": "Ag", "relative_intensity": null, "raman_active": true, "kinetic_energy": "B 71%, O 29%", "motion": "stretches B–O antisymmetrically"}, {"frequency_cm-1": 1326, "symmetry": "Au", "relative_intensity": 29, "raman_active": false, "kinetic_energy": "B 71%, O 28%", "motion": "stretches B–O antisymmetrically"}, {"frequency_cm-1": 1326, "symmetry": "Au", "relative_intensity": 32, "raman_active": false, "kinetic_energy": "B 71%, O 29%", "motion": "stretches B–O antisymmetrically"}, {"frequency_cm-1": 1330, "symmetry": "Ag", "relative_intensity": null, "raman_active": true, "kinetic_energy": "B 70%, O 30%", "motion": "stretches B–O antisymmetrically"}, {"frequency_cm-1": 1340, "symmetry": "Ag", "relative_intensity": null, "raman_active": true, "kinetic_energy": "B 69%, O 31%", "motion": "stretches B–O antisymmetrically"}, {"frequency_cm-1": 1340, "symmetry": "Au", "relative_intensity": 24, "raman_active": false, "kinetic_energy": "B 71%, O 29%", "motion": "stretches B–O antisymmetrically"}, {"frequency_cm-1": 1344, "symmetry": "Ag", "relative_intensity": null, "raman_active": true, "kinetic_energy": "B 71%, O 28%", "motion": "stretches B–O antisymmetrically"}, {"frequency_cm-1": 1347, "symmetry": "Au", "relative_intensity": 13, "raman_active": false, "kinetic_energy": "B 70%, O 30%", "motion": "stretches B–O antisymmetrically"}, {"frequency_cm-1": 1368, "symmetry": "Au", "relative_intensity": 13, "raman_active": false, "kinetic_energy": "B 71%, O 29%", "motion": "stretches B–O antisymmetrically"}, {"frequency_cm-1": 1369, "symmetry": "Ag", "relative_intensity": null, "raman_active": true, "kinetic_energy": "B 70%, O 30%", "motion": "stretches B–O antisymmetrically"}, {"frequency_cm-1": 1391, "symmetry": "Au", "relative_intensity": 25, "raman_active": false, "kinetic_energy": "B 70%, O 30%", "motion": "stretches B–O antisymmetrically"}, {"frequency_cm-1": 1406, "symmetry": "Ag", "relative_intensity": null, "raman_active": true, "kinetic_energy": "B 71%, O 29%", "motion": "stretches B–O antisymmetrically"}]}, "structure": {"cell": {"a": 9.255, "b": 9.823, "c": 11.109, "alpha": 76.17, "beta": 73.37, "gamma": 78.04}, "sites": [["Ba", "2i", 0.2764, 0.448, 0.8558], ["Ba", "2i", 0.2891, 0.5565, 0.443], ["Ba", "2i", 0.2897, 0.072, 0.4465], ["Ba", "2i", 0.3041, 0.9251, 0.8476], ["Al", "2i", 0.0481, 0.1605, 0.0073], ["Al", "2i", 0.0797, 0.292, 0.7068], ["Al", "2i", 0.0839, 0.7888, 0.7035], ["Al", "2i", 0.3696, 0.863, 0.2045], ["Al", "2i", 0.3973, 0.3659, 0.1866], ["B", "2i", 0.0605, 0.9243, 0.3369], ["B", "2i", 0.0685, 0.426, 0.3344], ["B", "2i", 0.3195, 0.151, 0.0915], ["B", "2i", 0.3823, 0.6585, 0.0601], ["B", "2i", 0.401, 0.2154, 0.6562], ["B", "2i", 0.4035, 0.7153, 0.645], ["O", "1a", 0, 0, 0], ["O", "2i", 0.0344, 0.562, 0.3595], ["O", "2i", 0.0372, 0.0622, 0.3529], ["O", "2i", 0.053, 0.6355, 0.6663], ["O", "2i", 0.0594, 0.1353, 0.6659], ["O", "2i", 0.0593, 0.2857, 0.8665], ["O", "2i", 0.0746, 0.7686, 0.8643], ["O", "2i", 0.2041, 0.8472, 0.3304], ["O", "2i", 0.214, 0.3568, 0.3209], ["O", "2i", 0.2408, 0.1173, 0.0185], ["O", "2i", 0.2741, 0.3138, 0.6346], ["O", "2i", 0.2756, 0.8153, 0.6274], ["O", "2i", 0.3243, 0.2898, 0.0887], ["O", "2i", 0.3624, 0.7981, 0.0747], ["O", "2i", 0.3814, 0.554, 0.1672], ["O", "2i", 0.3953, 0.0429, 0.1674], ["O", "2i", 0.4039, 0.6351, 0.939], ["O", "2i", 0.4217, 0.5838, 0.6215], ["O", "2i", 0.4371, 0.0916, 0.6162], ["O", "2i", 0.4831, 0.2482, 0.7308], ["O", "2i", 0.4957, 0.2475, 0.3013]], "relaxed_in": "r²SCAN", "starting_structure": "a calculated one from the Materials Project"}, "ground_state": {"method": "r²SCAN", "program": "dft", "energy_above_hull_meV_per_atom": 0, "magnetic_order": "none"}, "notes_on_the_results": {"notes": ["The Born charges, as means over directions and each element's atoms, are 2.65 for Ba, 2.71 for Al, 2.09 for B and −1.79 for O. A line's dipole needn't follow from the mean Born charges, since their principal values run from 0.57 to 3.07 for B and from −2.80 to −0.97 for O."]}, "run_times": {"this_property": ["r²SCAN DFPT Γ-point phonons, permittivity and Born charges with their ground state (71 atoms, 12 k-points, further k-points of its own for the field's response): 5.9 min on 16 vCPUs (AMD EPYC)."]}}